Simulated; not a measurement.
{"formula": "SrMg2", "space_group": "Imma", "property": "relaxed structure and formation energy", "method": {"name": "r²SCAN", "program": "dft", "known_error": "On alloys and other crystals with few anions or none in our tests, it missed measured formation enthalpies by 0.05 eV per atom and volumes by 1.5% on average. Its competing phases and elements may have used any of our builds. Put on one zero, their energies agreed within 0.13 meV per atom in nine of ten, but about one magnetic run in fifty ended in another state."}, "notes": ["A learned potential took the relaxation's first steps, and DFT finished it. No distortion of lower symmetry was looked for, except any that an order of spins or orbitals brings, so the crystal may be unstable against one.", "The hull is built from a list of measured and predicted phases of these elements, in the same method. Most of those were relaxed by a learned potential and then loosely by DFT, which in a few left the potential's cell as it was.", "The states at the Fermi level are averaged over about 0.1 eV.", "The formation energy is relative to fcc Sr (ferromagnetic in r²SCAN, unlike the real metal; the moments lower that metal by about 8 meV per Sr atom) and hcp Mg."], "caution": "Some of these results are doubtful; see the notes after them.", "values": {"formation_energy_eV_per_atom": -0.038, "energy_above_hull_meV_per_atom": 73, "cohesive_energy_eV_per_atom": 1.78, "band_gap_eV": 0.0, "states_at_fermi_level_per_eV_per_atom": 0.63, "unenhanced_sommerfeld_coefficient_mJ_per_K2_per_mol_of_atoms": 1.5, "density_g_per_cm3": 2.28, "volume_Å3_per_atom": 33.09, "magnetic_order": "none", "dimensions_of_bonding": 3, "is_polar": false, "nearest_neighbours_Å": {"Mg–Mg": 3.07, "Sr–Mg": 3.64}, "neighbours": {"Sr": "12 Mg (6 at 3.64, 2 at 3.76 and 4 at 3.90 Å) and 4 Sr (2 at 4.33 and 2 at 4.35 Å)", "Mg": "4 Mg (2 at 3.07, 1 at 3.08 and 1 at 3.13 Å) and 6 Sr (3 at 3.64, 1 at 3.76 and 2 at 3.90 Å)"}, "lowest_mixture_of_other_formulas": [{"formula": "SrMg3", "space_group": "R-3m", "share_of_atoms": 0.889, "formation_energy_eV_per_atom": -0.08, "structure_is_from": "Alexandria"}, {"formula": "Sr", "share_of_atoms": 0.111}], "energy_above_that_mixture_meV_per_atom": 34}, "measured": ["Measured on SrMg2 (P63/mmc): formation enthalpy -21.4 kJ/mol.", "Measured on SrMg2 (MgZn2 type (C14), P63/mmc): formation enthalpy -21.3 kJ/mol (298 K).", "Measured on SrMg2 (P63/mmc): volume 31.40 Å³/atom (diffraction)."], "structure": {"cell": {"a": 5.348, "b": 8.492, "c": 8.744}, "sites": [["Sr", "4e", 0, 0.25, 0.0552], ["Mg", "8h", 0, 0.0658, 0.664]], "relaxed_in": "r²SCAN", "before_relaxation": {"source": "a calculated one from the Alexandria database", "space_group": "Imma", "cell": {"a": 5.378, "b": 8.345, "c": 8.843}, "sites": [["Sr", "4e", 0, 0.25, 0.0524], ["Mg", "8h", 0, 0.0615, 0.6642]]}}, "notes_on_the_results": {"notes": ["The crystal lies 73 meV per atom above another structure of this formula, one from the Materials Project in space group P6_3/mmc. That structure has a formation energy of −0.111 eV per atom and 31.4 Å³ per atom, and is listed with 12 atoms in its primitive cell. On its own mesh of k-points, that structure's gap is zero in r²SCAN.", "No lower state came from starting with parallel or opposed spins. The first, coarse run had moments, which died in the relaxation."]}, "run_times": {"relaxation_and_ground_state": ["The learned potential PET-MAD, first guess at the structure, which DFT may not use (6 atoms): 20 s on 4 vCPUs (AMD EPYC).", "r²SCAN single point, 9 runs: from 6 s (6 atoms, 192 k-points, light settings) to 20 s (12 atoms, 90 k-points, spin-polarised, light settings) on 4 vCPUs (Intel Xeon), summing to 2.1 min.", "r²SCAN single point, 2 runs (12 atoms, 96 k-points, spin-polarised, light settings): 5 to 7 s each on 16 vCPUs (AMD EPYC).", "r²SCAN relaxation (6 atoms, 180 k-points, spin-polarised, 5 steps): 19 s on 16 vCPUs (Intel Xeon).", "r²SCAN single point with band energies (6 atoms, 256 k-points, bands at 195 k-points): 12 s on 16 vCPUs (Intel Xeon).", "Together these used 21 vCPU-minutes."]}}